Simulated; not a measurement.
{"formula": "BiGa3(BO3)4", "space_group": "R32", "property": "Raman spectrum", "method": {"name": "harmonic modes at Γ, from force constants, Born charges and Raman tensors by perturbation theory in r²SCAN, with Placzek's formula for a powder's areas at 532 nm and 300 K, off resonance", "program": "The DFT code, with our own scripts for the modes, their symmetries and their areas", "known_error": "In our tests on 40 insulators, half of 110 measured Raman lines were met within 1.4%, and nine in ten within 7%; the line of largest area was the one that is measured strongest in 8 of 10 crystals (whose spectra we took from memory), and no efficiency was set against a measured one."}, "notes": ["Strongest means of largest area. Widths aren't calculated, and a narrow line may stand taller.", "Only a few kinds of bond are examined in naming a mode's motion, so it may also stretch others.", "The vibrations are calculated without spin–orbit coupling, which can shift them with such heavy atoms.", "Stability away from Γ wasn't calculated.", "The remaining notes are on the crystal's structure and ground state.", "With spin–orbit coupling a gap in r²SCAN is usually too narrow, so it needn't be nearer the real one than the gap without."], "caution": "Some of these results are doubtful; see the notes after them.", "structure": {"cell": {"a": 9.512, "c": 7.479}, "sites": [["Bi", "3a", 0, 0, 0], ["Ga", "9d", 0.5529, 0, 0], ["B", "3b", 0, 0, 0.5], ["B", "9e", 0.4455, 0, 0.5], ["O", "9e", 0.5905, 0, 0.5], ["O", "9e", 0.8545, 0, 0.5], ["O", "18f", 0.0285, 0.2165, 0.1867]], "relaxed_in": "r²SCAN", "starting_structure": "a calculated one from the Alexandria database"}, "values": {"lines_allowed_by_symmetry": 26, "strongest_line_cm-1": 638, "strongest_line_percent_of_area": 21, "strongest_line_efficiency_1e-9_per_cm_per_sr": 16, "total_efficiency_1e-9_per_cm_per_sr": 74, "lines": [{"frequency_cm-1": 86, "symmetry": "E", "area_percent_of_strongest": 10, "kinetic_energy_and_motion": "Bi 57%, Ga 22%, O 18%"}, {"frequency_cm-1": 162, "symmetry": "E", "area_percent_of_strongest": 1, "kinetic_energy_and_motion": "Ga 63%, O 29%"}, {"frequency_cm-1": 182, "symmetry": "A1", "area_percent_of_strongest": 8, "kinetic_energy_and_motion": "Ga 67%, O 26%"}, {"frequency_cm-1": 197, "symmetry": "E", "area_percent_of_strongest": 13, "kinetic_energy_and_motion": "O 78%, Ga 16%; turns BO₃ groups"}, {"frequency_cm-1": 219, "symmetry": "E", "area_percent_of_strongest": 11, "kinetic_energy_and_motion": "Ga 51%, O 40%"}, {"frequency_cm-1": 258, "symmetry": "E", "area_percent_of_strongest": 34, "kinetic_energy_and_motion": "O 63%, Ga 31%"}, {"frequency_cm-1": 276, "symmetry": "E", "area_percent_of_strongest": 7, "kinetic_energy_and_motion": "O 68%, Ga 27%"}, {"frequency_cm-1": 290, "symmetry": "A1", "area_percent_of_strongest": "<1", "kinetic_energy_and_motion": "O 76%, Ga 22%"}, {"frequency_cm-1": 316, "symmetry": "E", "area_percent_of_strongest": 39, "kinetic_energy_and_motion": "O 80%"}, {"frequency_cm-1": 365, "symmetry": "E", "area_percent_of_strongest": 11, "kinetic_energy_and_motion": "O 90%; turns BO₃ groups"}, {"frequency_cm-1": 391, "symmetry": "E", "area_percent_of_strongest": 2, "kinetic_energy_and_motion": "O 72%, Ga 18%; stretches Ga–O"}, {"frequency_cm-1": 405, "symmetry": "E", "area_percent_of_strongest": 7, "kinetic_energy_and_motion": "O 74%, B 15%; stretches Ga–O"}, {"frequency_cm-1": 461, "symmetry": "E", "area_percent_of_strongest": 11, "kinetic_energy_and_motion": "O 81%; stretches Ga–O"}, {"frequency_cm-1": 487, "symmetry": "A1", "area_percent_of_strongest": 27, "kinetic_energy_and_motion": "O 78%; stretches Ga–O"}, {"frequency_cm-1": 587, "symmetry": "E", "area_percent_of_strongest": 8, "kinetic_energy_and_motion": "O 90%; bends BO₃ groups"}, {"frequency_cm-1": 638, "symmetry": "A1", "area_percent_of_strongest": 100, "kinetic_energy_and_motion": "O 94%; bends BO₃ groups"}, {"frequency_cm-1": 641, "symmetry": "E", "area_percent_of_strongest": 9, "kinetic_energy_and_motion": "O 87%; bends BO₃ groups"}, {"frequency_cm-1": 676, "symmetry": "E", "area_percent_of_strongest": 2, "kinetic_energy_and_motion": "O 81%, B 18%; bends BO₃ groups"}, {"frequency_cm-1": 732, "symmetry": "E", "area_percent_of_strongest": 25, "kinetic_energy_and_motion": "B 61%, O 38%; bends BO₃ groups"}, {"frequency_cm-1": 952, "symmetry": "A1", "area_percent_of_strongest": "<1", "kinetic_energy_and_motion": "O 99%; stretches B–O symmetrically"}, {"frequency_cm-1": 975, "symmetry": "E", "area_percent_of_strongest": 2, "kinetic_energy_and_motion": "O 98%; stretches B–O symmetrically"}, {"frequency_cm-1": 1002, "symmetry": "A1", "area_percent_of_strongest": 19, "kinetic_energy_and_motion": "O 99%; stretches B–O symmetrically"}, {"frequency_cm-1": 1222, "symmetry": "E", "area_percent_of_strongest": 6, "kinetic_energy_and_motion": "B 74%, O 25%; stretches B–O antisymmetrically"}, {"frequency_cm-1": 1257, "symmetry": "E", "area_percent_of_strongest": 34, "kinetic_energy_and_motion": "B 69%, O 31%; stretches B–O antisymmetrically"}, {"frequency_cm-1": 1272, "symmetry": "A1", "area_percent_of_strongest": 12, "kinetic_energy_and_motion": "B 72%, O 28%; stretches B–O antisymmetrically"}, {"frequency_cm-1": 1314, "symmetry": "E", "area_percent_of_strongest": 73, "kinetic_energy_and_motion": "B 72%, O 28%; stretches B–O antisymmetrically"}], "optical_modes_by_where_symmetry_allows_them": {"Raman": "7A1", "infrared": "12A2", "Raman and infrared": "19E"}, "mean_electronic_permittivity": 3.71}, "ground_state": {"method": "r²SCAN", "program": "dft", "energy_above_hull_meV_per_atom": 8, "magnetic_order": "none"}, "notes_on_the_results": {"notes": ["The line at 1314 cm⁻¹ is 73% as strong as the strongest, so the calculation's error could make them change places.", "In the vibration at 638 cm⁻¹, with the largest move of an atom taken as 0.1 Å, the first-order changes of length include −0.01 to +0.02 Å for B–O (1.37 to 1.38 Å long), 0.00 to +0.04 Å for Ga–O (1.93 to 2.01 Å long, and changing most at 2.01) and −0.09 Å for Bi–O (2.39 Å long).", "For the three strongest lines, the sites with at least 15% of the kinetic energy are: O3 (81%) in the A1 line at 638 cm⁻¹; B2 (71%) and O3 (26%) in the E line at 1314 cm⁻¹; O2 (42%) and O3 (33%) in the E line at 316 cm⁻¹. An element's sites are numbered in the structure's order.", "Polar modes are given at their transverse frequencies, with only the Raman area that is scattered within about 15 cm⁻¹ of those. Their longitudinal and oblique waves scatter at other frequencies, up to 1428 cm⁻¹, and are left out of the lines, the total and the shares.", "The remaining notes are on the crystal's structure and ground state.", "Without spin–orbit coupling, a wide gap in r²SCAN of an oxide of Bi is typically within about 10% of the measured edge of absorption."]}, "run_times": {"this_property": ["r²SCAN DFPT Γ-point phonons, permittivity and Born charges with their ground state (20 atoms, 54 k-points, further k-points of its own for the field's response): 38 s on 16 vCPUs (AMD EPYC).", "r²SCAN DFPT Raman tensors and χ⁽²⁾ with their ground state (20 atoms, 3×3×3 k-mesh, further k-points of its own for the field's response): 34 s on 16 vCPUs (AMD EPYC).", "Together these used 19 vCPU-minutes."]}}